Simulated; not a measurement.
{"formula": "Ca4Ru6O19", "space_group": "I23", "property": "effective masses", "method": {"name": "r²SCAN without spin–orbit coupling or phonons, as the bare bands' conductivity masses, averaged over each edge's carriers at 300 K", "program": "The DFT code and BoltzTraP2 26.3.1", "known_error": "We have no test on magnets or on bands as narrow as its electrons' and holes', whose masses depend strongly on the functional, and whose real carriers often hop as small polarons."}, "notes": ["The distance to the next band is the least at one k-point, among the states within 0.1 eV of the edge.", "The masses are averaged over magnetic domains.", "The moments are held in their order, which a real crystal may have lost at 300 K. Another order, even of nearly the same energy, can halve or double a heavy mass.", "The remaining notes are on the crystal's structure and ground state.", "r²SCAN can choose the wrong magnetic order, or give one to a crystal that really has none."], "caution": "Some of these results are doubtful; see the notes after them.", "values": {"electron_mass_mₑ": 3.9, "electron_density_of_states_mass_mₑ": 3.0, "effective_density_of_conduction_states_at_300_K_per_cm3": 1.3e+20, "distance_to_the_next_conduction_band_of_its_spin_eV": 0.1, "hole_mass_mₑ": 10, "hole_density_of_states_mass_mₑ": 13, "effective_density_of_valence_states_at_300_K_per_cm3": 1.2e+21, "distance_to_the_next_valence_band_of_its_spin_eV": 0.0}, "structure": {"cell": {"a": 9.072}, "sites": [["Ca", "8c", 0.1437, 0.1437, 0.1437], ["Ru", "12e", 0.165, 0.5, 0], ["O", "2a", 0, 0, 0], ["O", "12d", 0.3622, 0, 0], ["O", "24f", 0.0095, 0.2846, 0.3288]], "relaxed_in": "r²SCAN", "starting_structure": "a calculated one from the Alexandria database"}, "ground_state": {"method": "r²SCAN", "program": "dft", "energy_above_hull_meV_per_atom": 60, "magnetic_order": "antiferromagnetic"}, "notes_on_the_results": {"notes": ["The gap of these bands, 0.60 eV, is well under HSE06's, 1.78, but HSE06 can overstate the gaps of such compounds, so either may be the nearer.", "The real crystal may be a metal, without these band edges.", "The magnetic cell is twice as large as the crystal's primitive cell. That folds the bands, so the next band can be the same one, brought from another wavevector.", "The remaining notes are on the crystal's structure and ground state.", "In its magnetic order, a distortion shifts atoms by up to 0.02 Å, which is averaged out in the structure that is given.", "Without a U, the gap in r²SCAN of a compound with moments on an open d shell can be several times too narrow.", "The ground state leaves out spin–orbit coupling, which is strong on Ru, and can change or remove the moments, and with them the order and any gap."]}, "run_times": {"this_property": ["r²SCAN single point with band energies, 9 runs (58 atoms, 54 k-points, spin-polarised): from 39 s (bands at 1 k-point) to 7.4 min (bands at 160 k-points) on 16 vCPUs, summing to 47 min.", "BoltzTraP2, band interpolation and Boltzmann transport (58 atoms, 34 bands, 372 irreducible k-points): 7 s on 4 vCPUs (AMD EPYC).", "Together these used 13 vCPU-hours."]}}